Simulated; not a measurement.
{"formula": "SrCa4Zn5", "space_group": "P4/mmm", "property": "electric field gradients and quadrupole couplings", "method": {"name": "r²SCAN", "program": "dft", "known_error": "In our tests on 74 crystals, 83 quadrupole couplings of various elements lay typically 10% from the measured ones, and within 25% four times in five, though small ones can be far off."}, "caution": "Some of these results are doubtful; see the notes after them.", "structure": {"cell": {"a": 3.712, "c": 18.372}, "sites": [["Sr", "1a", 0, 0, 0], ["Ca", "2g", 0, 0, 0.2068], ["Ca", "2g", 0, 0, 0.4019], ["Zn", "1d", 0.5, 0.5, 0.5], ["Zn", "2h", 0.5, 0.5, 0.1129], ["Zn", "2h", 0.5, 0.5, 0.3039]], "relaxed_in": "r²SCAN", "starting_structure": "a calculated one from the Alexandria database"}, "values": {"sites": null}, "ground_state": {"method": "r²SCAN", "program": "dft", "energy_above_hull_meV_per_atom": 35, "magnetic_order": "none"}, "notes_on_the_results": {"notes": ["The gradients are for atoms at rest. Vzz is the tensor's principal value of largest size, in 10²¹ V/m², and η its asymmetry. C_Q is the size of eQVzz/h, for ⁶⁷Zn, which has spin 5/2 and Q = +122 mb (Stone, IAEA, INDC(NDS)-0833, 2021). A site's number counts its element's sites in the structure's order. None is given as a value, since a gradient at Zn didn't settle.", "At Zn1, Vzz = +0.147 along c and η = 0, so ⁶⁷Zn has C_Q = 0.434 MHz and its highest NQR line at 0.130 MHz. A coarser mesh of k-points changes it by 27%.", "The gradient at Zn2 didn't settle, since its Vzz of about +0.03 changes by 0.07 on a coarser mesh of k-points.", "At Zn3, Vzz = −0.27 along c (towards a neighbouring Zn) and η = 0, so ⁶⁷Zn has C_Q = 0.797 MHz and its highest NQR line at 0.239 MHz. A coarser mesh of k-points changes it by 11%.", "Vzz at other sites: Sr −2.67, Ca1 +0.40, Ca2 +0.32.", "At another element's site that isn't called unsure, a coarser mesh of k-points may change the gradient by up to a quarter, or by 0.04 × 10²¹ V/m² where it is small."]}, "run_times": {"this_property": ["r²SCAN single point with electric field gradients, 2 runs (10 atoms): 6 s (864 k-points) and 8 s (1,536 k-points) on 16 vCPUs (AMD EPYC)."]}}